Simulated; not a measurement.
{"material": "AlN with Zn on 8.33% of the cation sites and Si on 8.33% of the cation sites, as a (0001) film at +2% biaxial strain", "series": ["AlN with 4 X on cation sites and 4 Si on cation sites, in a cell of 48 formula units, as a film at +2% strain: the element X changes", "AlN with 4 Zn on cation sites and 4 X on cation sites, in a cell of 48 formula units, as a film at +2% strain: the element X changes", "AlN with 4 Zn on cation sites and 4 Si on cation sites, in a cell of 48 formula units, as a film: the strain changes", "AlN with n Zn on cation sites and n Si on cation sites, in a cell of 48 formula units, as a film at +2% strain: the number n changes"], "method": "Plane-wave PAW DFT in our DFT code, with static nuclei, in a neutral periodic cell of 48 formula units, Al40Zn4Si4N48. Structures were searched with the learned potential PET-MAD, which also proposed the steps, and relaxed on r²SCAN+rVV10's forces at the k-point (¼, ¼, ¼). Values in r²SCAN, PBEsol and LDA are each relaxed again in that functional, on its own lattice, and HSE06's are single points on the r²SCAN+rVV10 structures. Energies, gaps and charges are taken on four k-points that include Γ, after a search for lower electronic states, which also tries spin in the main method, and in the others if the gap is narrow. A gap is between the last filled and the first empty level there, a defect's included. The smooth cutoff is centred at 570 eV, or 510 eV in HSE06. The film is a bulk cell with no surfaces, whose plane is held at this strain from the same composition's stress-free wurtzite phase (positive is tensile). Its height is free. The cations are in one fixed quasi-random arrangement. Coordinations are Hoppe's effective ones, with their weighted bond lengths. The dopants' and vacancies' sites aren't searched again in the reversed state, so it can differ in energy. Uniform reversal is a climbing elastic band on which the columns of atoms along c are held in step. The atoms are otherwise free. A barrier is its top over the starting state. That top wasn't tested for a second unstable direction, so a lower way may lie beside it. The polarisation is half the charge that a reversal moves along c, by Berry phases. Those phases, and the images' and the reversed state's energies, are at (¼, ¼, ¼). The steepest slope is the field along c at which the band's own path would run downhill throughout. Nothing is relaxed in a field, so it only estimates the intrinsic coercive field. Real films switch by nuclei and moving walls, at lower fields. The free path holds no atoms, and its barrier depends on the cell's size. It was searched with PET-MAD, on which its way between the saddles rests. The other methods have only the saddle that is highest in the main one.", "known_errors": ["The checks against measurements give mean differences, for r²SCAN+rVV10 unless another method is named. Our marks were set beforehand. A value's is in brackets, and changes between compositions or stresses have to be within 50% of their size, with 80% going the right way.", "The polarisation, against the remanent one of AlScN, AlBN, AlYN, AlGdN, GaScN and ZnMgO films: 7% off on 15 values (mark 10%); the changes are 37% off; 6 of 6 go the right way. This met our marks.", "The steepest slope of a uniform reversal's energy against its polarisation, in stress-free cells, against alloy films' coercive fields: 4.0 times as large on 9 values (mark 50%). This missed our marks. In clamped AlScN it's 6 times. Films switch by nuclei and moving walls.", "That slope's relative changes, against those of coercive fields: the changes are 39% off; 12 of 14 go the right way. This met our marks.", "Barriers have no measured values. Other dopants weren't checked, nor the effects of vacancies.", "VASP's r²SCAN+rVV10 differs by 1% on 6 barriers (of 228 meV per formula unit on average).", "In undoped crystals, on 24 barriers (of 409 meV per formula unit on average), the differences from the RPA are 3% for r²SCAN+rVV10, 4% for r²SCAN, 8% for PBEsol, 4% for LDA and 2% for HSE06.", "The free path is searched twice, the second time harder, and the lower sound one is kept. ", "Our DFT code warns that the Berry phases' mesh is coarse, but 2×2×4 k-points changed 7 polarisations by 0.2% at most.", "Another quasi-random arrangement of the dopants changed 12 uniform barriers by 4% on average, and 19 meV per formula unit at most."], "starting_state": {"r²SCAN+rVV10": {"a_A": 3.163, "c_A": 4.929, "c_over_a": 1.558, "mean_u": 0.3861, "least_and_most_buckling_of_a_column_A": [0.47, 0.64], "volume_per_cation_site_A3": 21.35, "by_element": {"Al": {"coordination": 3.9, "bond_A": 1.902, "bader_charge_e": 2.5}, "Zn": {"coordination": 4.0, "bond_A": 2.034, "bader_charge_e": 1.1}, "Si": {"coordination": 3.9, "bond_A": 1.792, "bader_charge_e": 3.13}, "N": {"coordination": 3.8, "bond_A": 1.896, "bader_charge_e": -2.43}}, "mean_stress_in_the_plane_GPa": 8.7}, "gap_eV": {"r²SCAN+rVV10": 3.55, "HSE06": 4.37}}, "uniform_reversal": {"by the layered hexagonal structure": {"motion": "Each buckled layer flattens, and buckles the other way.", "barrier_meV_per_formula_unit": {"r²SCAN+rVV10": 314.7, "r²SCAN": 321.8, "PBEsol": 278.6, "LDA": 281.7, "HSE06": 314.4}, "polarisation_uC_per_cm2": {"r²SCAN+rVV10": 127.4, "r²SCAN": 127.3, "PBEsol": 126.0, "LDA": 127.9}, "steepest_slope_as_a_field_there_and_back_MV_per_cm": {"r²SCAN+rVV10": [31.1, 31.8], "r²SCAN": [31.6, 32.2], "PBEsol": [27.5, 28.0], "LDA": [28.2, 28.8]}, "reversed_state's_energy_meV_per_formula_unit": {"r²SCAN+rVV10": 0.8, "r²SCAN": 0.8, "PBEsol": 0.7, "LDA": 0.7}, "r²SCAN+rVV10": {"anions'_mean_travel_against_the_cations_A": 1.122, "effective_charge_of_an_anion_over_that_travel_e": -3.03, "images": {"charge_switched_uC_per_cm2": [0.0, 8.3, 19.6, 35.6, 59.1, 90.9, 127.9, 164.9, 196.6, 219.9, 235.6, 246.7, 254.8], "energy_meV_per_formula_unit": [0.0, 17.8, 62.3, 127.5, 208.6, 284.0, 315.1, 284.1, 209.4, 128.5, 63.3, 18.6, 0.8], "largest_force_left_eV_per_A": 0.03}}, "top": {"r²SCAN+rVV10": {"a_A": 3.163, "c_A": 4.347, "c_over_a": 1.374, "mean_u": 0.5004, "least_and_most_buckling_of_a_column_A": [-0.01, 0.01], "volume_per_cation_site_A3": 18.83, "by_element": {"Al": {"coordination": 3.9, "bond_A": 1.868, "bader_charge_e": 2.53}, "Zn": {"coordination": 3.7, "bond_A": 1.948, "bader_charge_e": 1.14}, "Si": {"coordination": 3.9, "bond_A": 1.777, "bader_charge_e": 3.18}, "N": {"coordination": 3.8, "bond_A": 1.862, "bader_charge_e": -2.46}}, "mean_stress_in_the_plane_GPa": -19.3}, "gap_eV": {"r²SCAN+rVV10": 3.71, "HSE06": 4.44}}}}, "lowest_free_path_found": {"search": "PET-MAD relaxed 10 paths, towards 1 reversed state. The one that was kept, by its r²SCAN+rVV10 top, began as the route by the layered hexagonal structure, taken by single columns. It has 20 high summits in PET-MAD, of which r²SCAN+rVV10 refined 1.", "barrier_meV_per_formula_unit": {"r²SCAN+rVV10": 82.2, "r²SCAN": 78.8, "PBEsol": 79.4, "LDA": 82.8, "HSE06": 78.9}, "r²SCAN+rVV10": {"barrier_eV_per_cell": 3.95, "barrier_over_the_lowest_uniform_one": 0.26, "columns_at_the_top": {"under a fifth of the way": 16, "on their way": 1, "over four fifths of the way": 7}}, "top": {"r²SCAN+rVV10": {"a_A": 3.163, "c_A": 4.992, "c_over_a": 1.578, "mean_u": 0.4574, "least_and_most_buckling_of_a_column_A": [-0.65, 0.66], "volume_per_cation_site_A3": 21.62, "by_element": {"Al": {"coordination": 3.9, "bond_A": 1.896, "bader_charge_e": 2.5}, "Zn": {"coordination": 3.9, "bond_A": 2.021, "bader_charge_e": 1.11}, "Si": {"coordination": 4.0, "bond_A": 1.784, "bader_charge_e": 3.14}, "N": {"coordination": 3.8, "bond_A": 1.889, "bader_charge_e": -2.44}}, "mean_stress_in_the_plane_GPa": 7.1}, "gap_eV": {"r²SCAN+rVV10": 3.4, "HSE06": 4.19}}}, "changes": {"from": "AlN with Zn on 8.33% of the cation sites and Si on 8.33% of the cation sites, as a (0001) film at 0% biaxial strain", "the barrier to uniform reversal by the layered hexagonal structure, in meV per formula unit": {"r²SCAN+rVV10": -141.3, "r²SCAN": -138.3, "PBEsol": -136.9, "LDA": -143.1, "HSE06": -140.0, "methods_agree_on_the_sign": "yes"}, "the barrier on the lowest free path found, in meV per formula unit": {"r²SCAN+rVV10": -8.5, "r²SCAN": -8.2, "PBEsol": -8.0, "LDA": -8.4, "HSE06": -8.4, "methods_agree_on_the_sign": "yes"}, "the polarisation that reverses by the layered hexagonal structure, in μC/cm²": {"r²SCAN+rVV10": -9.1, "r²SCAN": -8.9, "PBEsol": -9.5, "LDA": -9.8, "methods_agree_on_the_sign": "yes"}}, "r²SCAN+rVV10_structure_at_the_top_by_the_layered_hexagonal_structure": {"cell_A": [[9.488, 0.0, 0.0], [0.0, 10.956, 0.0], [0.0, 0.0, 8.694]], "fractional_positions": {"Al": "0.0020 0.9999 0.9752; 0.1680 0.2486 0.9743; 0.9993 0.1686 0.2215; 0.1681 0.4182 0.2149; 0.9985 0.0001 0.4677; 0.1666 0.2522 0.4676; 0.0001 0.1663 0.7210; 0.1642 0.4133 0.7257; 0.0004 0.5005 0.9678; 0.1669 0.7518 0.9642; 0.0004 0.6658 0.2227; 0.1691 0.9161 0.2277; 0.0011 0.5001 0.4741; 0.1676 0.7476 0.4799; 0.9986 0.6666 0.7206; 0.1661 0.9201 0.7156; 0.3329 0.9995 0.9744; 0.4972 0.2515 0.9688; 0.3348 0.1657 0.2280; 0.4974 0.4194 0.2181; 0.4999 0.2527 0.4744; 0.3319 0.1637 0.7149; 0.3348 0.5010 0.9498; 0.5004 0.7478 0.9601; 0.5006 0.9145 0.2219; 0.4996 0.7462 0.4836; 0.5010 0.9197 0.7214; 0.8340 0.2513 0.9683; 0.6641 0.1684 0.2162; 0.6665 0.0004 0.4693; 0.8316 0.2494 0.4743; 0.6667 0.1643 0.7270; 0.8358 0.4154 0.7204; 0.6660 0.4991 0.9582; 0.8339 0.7490 0.9697; 0.8303 0.9178 0.2162; 0.6645 0.4991 0.4847; 0.8335 0.7520 0.4735; 0.6708 0.6683 0.7199; 0.8333 0.9188 0.7266", "Zn": "0.3353 0.9993 0.4704; 0.5026 0.4122 0.7267; 0.3323 0.6723 0.7291; 0.6646 0.0003 0.9722", "Si": "0.3341 0.6624 0.2168; 0.3334 0.5009 0.4879; 0.8332 0.4183 0.2222; 0.6670 0.6633 0.2238", "N": "0.9992 0.0006 0.2222; 0.1662 0.2530 0.2221; 0.9991 0.1691 0.4674; 0.1737 0.4231 0.4694; 0.9993 0.0024 0.7211; 0.1646 0.2496 0.7203; 0.9993 0.1681 0.9756; 0.1676 0.4181 0.9702; 0.9924 0.4951 0.2226; 0.1755 0.7435 0.2239; 0.9989 0.6651 0.4660; 0.1591 0.9112 0.4684; 0.9997 0.4997 0.7200; 0.1578 0.7538 0.7210; 0.0009 0.6653 0.9777; 0.1647 0.9152 0.9756; 0.3340 0.9995 0.2089; 0.4992 0.2535 0.2238; 0.3322 0.1752 0.4703; 0.4916 0.4253 0.4567; 0.3329 0.9986 0.7367; 0.4998 0.2415 0.7201; 0.3325 0.1686 0.9733; 0.4991 0.4209 0.9868; 0.3298 0.5063 0.2277; 0.5022 0.7348 0.2236; 0.3338 0.6574 0.4533; 0.5060 0.9075 0.4654; 0.3266 0.4983 0.7102; 0.5095 0.7515 0.7214; 0.3332 0.6647 0.9922; 0.4941 0.9086 0.9782; 0.6666 0.0019 0.2353; 0.8326 0.2618 0.2214; 0.6667 0.1707 0.4685; 0.8331 0.4173 0.4641; 0.6681 0.0002 0.7060; 0.8341 0.2514 0.7218; 0.6671 0.1764 0.9745; 0.8338 0.4189 0.9790; 0.6768 0.5030 0.2238; 0.8240 0.7444 0.2220; 0.6681 0.6642 0.4615; 0.8349 0.9154 0.4691; 0.6761 0.5041 0.7202; 0.8341 0.7499 0.7217; 0.6674 0.6641 0.9827; 0.8410 0.9120 0.9739"}}, "run_times": ["one route's r²SCAN+rVV10 relaxations and elastic bands in our DFT code, with starts and steps from PET-MAD (96 atoms): 610 s on 8 vCPUs (Intel Xeon).", "a search for paths with PET-MAD, and its r²SCAN+rVV10 saddles in our DFT code, 2 runs (96 atoms): 4,798 to 6,517 s each on 16 vCPUs (Intel Xeon).", "r²SCAN+rVV10 single points in our DFT code, with a search for lower electronic states and Bader charges (96 atoms): 240 s on 8 vCPUs (Intel Xeon).", "the phases, bands and saddle relaxed again in r²SCAN, in our DFT code, with steps from PET-MAD (96 atoms): 352 s on 8 vCPUs (Intel Xeon).", "r²SCAN single points in our DFT code, with a search for lower electronic states (96 atoms): 83 s on 8 vCPUs (Intel Xeon).", "the phases, bands and saddle relaxed again in PBEsol, in our DFT code, with steps from PET-MAD (96 atoms): 331 s on 8 vCPUs (Intel Xeon).", "PBEsol single points in our DFT code, with a search for lower electronic states (96 atoms): 31 s on 8 vCPUs (AMD EPYC).", "the phases, bands and saddle relaxed again in LDA, in our DFT code, with steps from PET-MAD (96 atoms): 256 s on 8 vCPUs (Intel Xeon).", "LDA single points in our DFT code, with a search for lower electronic states (96 atoms): 27 s on 8 vCPUs (AMD EPYC).", "HSE06 single points in our DFT code, with a search for lower electronic states (96 atoms): 27 s on one H100.", "r²SCAN+rVV10 single points in our DFT code, with a search for lower electronic states and Berry phases (96 atoms): 320 s on 8 vCPUs (Intel Xeon).", "r²SCAN single points in our DFT code, with a search for lower electronic states and Berry phases (96 atoms): 141 s on 8 vCPUs (AMD EPYC 9755).", "PBEsol single points in our DFT code, with a search for lower electronic states and Berry phases (96 atoms): 63 s on 8 vCPUs (AMD EPYC).", "LDA single points in our DFT code, with a search for lower electronic states and Berry phases (96 atoms): 52 s on 8 vCPUs (AMD EPYC)."]}